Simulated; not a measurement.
{"formula": "LaYCrN4", "space_group": "P2_1/m", "property": "Bader charges", "method": {"name": "r²SCAN, with Bader's analysis of the density", "program": "our DFT code", "known_error": "In our tests on over 100 crystals, our DFT code's and VASP's mean charges of an element differed by 0.01 e in the median, and by about 0.3 e at most, in perchlorates, where our DFT code's match a calculation with all the electrons."}, "notes": ["Sites are numbered by element in the order of the structure's list, and are given only where an element's atoms differ by 0.05 e or more.", "A Bader charge is not an oxidation state: in a salt it's usually smaller, and in an alloy it also counts how the atoms share the space.", "Our own script averages the atoms' charges, and gives any maximum of the density on a bond between two like atoms of a non-metal or metalloid to those atoms.", "The remaining notes are on the crystal's structure and ground state.", "The gap in r²SCAN is typically 20 to 30% too narrow, by our tests."], "structure": {"cell": {"a": 5.566, "b": 5.528, "c": 6.913, "beta": 108.19}, "sites": [["La", "2e", 0.218, 0.25, 0.4316], ["Y", "2e", 0.2937, 0.25, 0.9618], ["Cr", "2e", 0.7397, 0.25, 0.8119], ["N", "2e", 0.9143, 0.25, 0.0602], ["N", "2e", 0.9383, 0.25, 0.6618], ["N", "4f", 0.4651, 0.5067, 0.2418]], "relaxed_in": "r²SCAN", "starting_structure": "a calculated one from the Alexandria database"}, "values": {"mean_charges_e": {"La": 2.01, "Y": 2.05, "Cr": 1.73, "N": -1.45}, "charges_of_unlike_sites_e": {"N1": -1.38, "N2": -1.48, "N3": -1.47}, "mean_basin_volumes_Å3": {"La": 19.5, "Y": 13.0, "Cr": 7.2, "N": 15.3}}, "ground_state": {"method": "r²SCAN", "program": "our DFT code", "energy_above_hull_meV_per_atom": 44, "magnetic_order": "none"}, "run_times": {"this_property": ["Our DFT code, r²SCAN single point with Bader charges (14 atoms, 200 k-points): 33 s on 4 vCPUs (AMD EPYC)."]}}